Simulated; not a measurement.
{"formula": "Zn3NF3", "space_group": "Pm-3m", "property": "orbital make-up of the electronic states", "method": {"name": "r²SCAN, with Löwdin's projections of the states", "program": "our DFT code", "known_error": "In our tests on 61 crystals, our DFT code and VASP agreed within 0.05 eV on a centre and 1 point on a share nine times in ten, but another choice of orbitals often changes a share by 10 to 60% of itself, and typically moves a centre by 0.1 eV, or by 0.3 for an early metal's d and 0.7 for a metal's p."}, "notes": ["Our DFT code projects the states on free atoms' orbitals, made orthogonal by Löwdin's method, and our own script averages over energy, so counts and shares are approximate.", "A shell's centre is the mean energy of the middle 80% of its filled states, over all its element's atoms, and its marks are the means around their 10% and 90% points. Its count includes its share of the bonds, so a formally empty shell has one too.", "What a shell has below the lowest energy that is counted, as in the 2s bands of N, O and F, is left out, so its count can be short.", "In our tests against measurement (in arXiv:1505.05245 and arXiv:2007.11150), r²SCAN put the d states of Zn and Cd 1.6 to 3.2 eV too high.", "Energies are from the valence-band top, and states are counted down to −12 eV, or −17 for Zn 3d. A shell may have gaps between its marks, so its centre is a mean and needn't be a level. Weight in a distant band can pull a mark far out, and the centre too.", "The shares of the highest filled and the lowest empty state are means over any states that are degenerate with them. Those within 0.3 eV can differ, since a flatter band nearby can outweigh that state.", "The remaining notes are on the crystal's structure and ground state.", "The gap in r²SCAN is typically 20 to 30% too narrow, by our tests."], "caution": "Some of these results are doubtful; see the notes after them.", "structure": {"cell": {"a": 4.242}, "sites": [["Zn", "3c", 0, 0.5, 0.5], ["N", "1b", 0.5, 0.5, 0.5], ["F", "3d", 0.5, 0, 0]], "relaxed_in": "r²SCAN", "starting_structure": "a calculated one from the Alexandria database"}, "values": {"filled_shells": {"Zn 3d": {"electrons_per_atom": 10.0, "centre_eV": -5.37, "lower_mark_eV": -6.8, "upper_mark_eV": -3.9}, "N 2p": {"electrons_per_atom": 4.9, "centre_eV": -2.24, "lower_mark_eV": -6.4, "upper_mark_eV": -0.8}, "F 2p": {"electrons_per_atom": 5.8, "centre_eV": -5.4, "lower_mark_eV": -7.4, "upper_mark_eV": -3.3}}, "shares_within_0.3_eV_of_the_valence_band_top_percent": {"N 2p": 53, "F 2p": 19, "Zn 3d": 19, "the rest": 9}, "shares_within_0.3_eV_of_the_conduction_band_bottom_percent": {"N 2p": 3, "Zn 3d": 1, "F 2p": 1, "the rest": 94}, "shares_of_the_highest_filled_state_percent": {"N 2p": 53, "F 2p": 20, "Zn 3d": 19, "the rest": 8}, "shares_of_the_lowest_empty_state_percent": {"Zn 3d": 1, "the rest": 99}}, "ground_state": {"method": "r²SCAN", "program": "our DFT code", "energy_above_hull_meV_per_atom": 50, "magnetic_order": "none"}, "notes_on_the_results": {"notes": ["The rest of the states lies in shells that aren't named, such as most elements' outer s, or in no orbital, as between the atoms. At the conduction-band bottom it is so large that the named shells are a poor description. Most metals' empty p shells aren't projected on, so their neighbours' counts and shares take in part of that weight.", "The remaining notes are on the crystal's structure and ground state.", "The crystal lies 50 meV per atom above another structure of this formula, one from our own calculations in space group P-3m1."]}, "run_times": {"this_property": ["Our DFT code, r²SCAN single point with density of states (7 atoms, 6×6×6 k-mesh, 13×13×13 k-mesh for the density of states): 7 s on 4 vCPUs (AMD EPYC)."]}}